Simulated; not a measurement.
{"material": "amorphous Ga₃₉In₃₉Zn₂₂ oxide", "nominal_atomic_percent": {"Ga": 16.32, "In": 16.32, "O": 58.16, "Zn": 9.21}, "how_its_cells_were_made": "The learned potential PET-MAD-S 1.6 cooled 6 melts of about 98 atoms (starting temperature 3200 to 3900 K) at 73 to 210 K/ps, with its pressure corrected to DFT's, to 45% of their starting temperature, and then to 300 K in a few ps. VASP, in r²SCAN+rVV10 without spin, then relaxed each glass's atoms and volume at 0 K. Springs kept the hot anions from pairing. So fast a quench leaves more disorder than a real glass has, and the composition may really crystallise or unmix.", "cell": "Number 6 of 6. One cell's values scatter about the glass's.", "atoms_in_the_cell": {"Ga": 16, "In": 16, "O": 57, "Zn": 9}, "structure": {"method": "A learned potential's quench, last relaxed in r²SCAN+rVV10 by our DFT code.", "cubic_cell_side_angstrom": 10.659, "positions_angstrom": {"Ga": [[9.93, 0.33, 9.89], [9.23, 6.33, 5.97], [6.78, 5.27, 9.13], [10.5, 10.18, 2.28], [6.74, 3.66, 6.16], [10.57, 0.96, 7.0], [5.33, 9.66, 3.79], [0.35, 3.74, 2.32], [7.02, 6.22, 1.83], [0.45, 4.91, 10.51], [8.37, 4.32, 3.91], [9.32, 3.73, 8.04], [3.02, 6.73, 5.32], [5.25, 9.97, 8.52], [2.41, 9.45, 3.79], [3.78, 6.96, 2.11]], "In": [[0.84, 3.96, 5.61], [10.63, 7.04, 3.0], [3.96, 1.37, 5.91], [2.04, 9.95, 8.23], [7.22, 0.01, 0.73], [4.82, 4.34, 3.74], [7.98, 8.83, 3.82], [0.92, 6.44, 7.95], [3.61, 4.72, 10.6], [9.2, 7.74, 0.18], [5.58, 2.3, 9.0], [1.91, 1.53, 0.03], [4.05, 9.93, 0.72], [6.21, 6.83, 5.95], [8.45, 8.73, 7.78], [8.19, 3.07, 0.56]], "O": [[1.29, 0.14, 3.31], [0.07, 0.74, 0.85], [10.09, 5.14, 7.18], [3.27, 8.73, 2.33], [1.32, 3.4, 0.75], [2.34, 2.6, 6.45], [1.74, 7.92, 4.58], [2.71, 6.5, 0.69], [4.28, 4.02, 1.75], [9.03, 10.65, 6.8], [6.81, 10.6, 4.52], [4.26, 2.3, 4.03], [5.67, 10.0, 2.0], [10.05, 5.46, 4.4], [6.44, 3.7, 10.24], [8.63, 10.48, 2.42], [10.08, 8.89, 3.9], [7.48, 3.88, 7.89], [8.09, 7.86, 5.72], [3.83, 10.25, 4.66], [5.52, 0.48, 10.0], [0.03, 6.63, 9.9], [5.86, 2.01, 6.89], [7.77, 5.25, 5.52], [6.85, 4.81, 2.94], [8.34, 1.25, 10.03], [9.92, 9.25, 9.29], [2.0, 5.57, 6.29], [3.86, 0.19, 7.68], [10.27, 7.69, 6.89], [2.27, 10.06, 10.31], [5.99, 7.95, 4.05], [0.23, 8.5, 1.38], [1.83, 4.84, 9.14], [6.6, 9.66, 7.41], [5.27, 4.72, 5.75], [2.21, 7.91, 8.59], [6.83, 1.9, 1.74], [1.2, 10.44, 6.38], [7.12, 6.83, 8.06], [8.46, 7.3, 2.31], [4.63, 8.62, 9.6], [1.28, 3.18, 3.75], [0.15, 5.46, 1.68], [7.52, 8.88, 10.37], [3.6, 6.05, 3.71], [0.64, 1.07, 8.78], [4.27, 7.43, 6.46], [5.43, 6.93, 1.33], [9.66, 3.85, 9.84], [9.2, 3.33, 2.45], [7.67, 6.05, 0.03], [4.89, 5.62, 9.17], [7.72, 2.77, 4.8], [3.37, 1.18, 1.51], [10.12, 2.68, 6.7], [3.57, 2.75, 9.56]], "Zn": [[0.23, 8.99, 5.61], [2.5, 3.41, 8.08], [7.22, 0.53, 6.35], [2.51, 1.75, 3.22], [1.59, 7.97, 10.62], [6.11, 7.57, 10.24], [7.65, 1.38, 3.44], [4.0, 7.12, 8.37], [4.97, 2.22, 1.77]]}}, "density": {"method": "The volume that VASP's r²SCAN+rVV10 gave after the learned potential's quench.", "known_error": "It was 4% from the measured density (root mean square) in 45 oxide glasses and dense films.", "g_per_cm3": 6.11}, "thermal_conductivity": {"method": "Calculated by the harmonic theory of Allen and Feldman, in r²SCAN+rVV10 without spin, by our plane-wave PAW DFT code. That relaxed the cell's atoms again at its volume, to 0.003 eV/Å, and found its force constants by perturbation theory, at 500 eV and Γ. They were interpolated to 4×4×4 wavevectors, with the long-ranged forces of the Born charges. A mode's diffusivity sums its couplings to the others by the heat flux, and we gave that sum's delta function a Gaussian's standard deviation of 1 meV, which is four spacings of the lower half of the modes. The modes have Bose–Einstein statistics, and the structure is frozen at every temperature. Anharmonicity, the long free paths of sound waves, any electrons' heat and a film's interfaces are left out.", "known_error": "It usually reads low, and it failed its check on films. For about 55 bulk oxide glasses at room temperature, it gave a median 0.8 of the measured value, and 0.65 to 1.1 for eight in ten. About a quarter of those were measured as diffusivities, which we multiplied by our own heat capacities. For 19 oxide and nitride films the median was 0.8 too, but that range was 0.5 to 1.6, and it predicted the changes between one laboratory's films no better than assuming none. In–Zn and In–Ga–Zn oxides read 0.45 to 0.75, and no oxide of Hf or Zr could be checked. Other temperatures are nearly unchecked, and the cold values can be much lower still, as Si₃N₄'s was at 100 K.", "at_300_k_w_per_m_k": 0.8, "along_x_y_and_z_at_300_k_w_per_m_k": [0.795, 0.783, 0.822], "by_temperature_w_per_m_k": {"100 K": 0.457, "150 K": 0.595, "200 K": 0.689, "250 K": 0.754, "300 K": 0.8, "400 K": 0.856, "500 K": 0.886, "600 K": 0.904}}, "dielectric_response": {"method": "Perturbation theory in r²SCAN+rVV10 by our DFT code, on a shifted 2×2×2 mesh, with the ions' part from the harmonic modes at Γ. One soft mode can dominate that part in a cell.", "known_error": "These weren't themselves checked against measurements. In 356 oxide cells both constants were a median 2% above those of a method in VASP, whose static constant erred by about 25% against measured oxides. That one was 1.6 to 1.8 times too high for five of nine films with much La or Zr, and only 0.4 to 0.6 of the four highest measured constants, those of Nb₂O₅, SrTa₂O₆, LaLuO₃ and a bismuth borate.", "electronic_dielectric_constant": 4.12, "static_dielectric_constant": 13.7, "mean_born_charges_e": {"Ga": 2.89, "In": 3.28, "O": -2.07, "Zn": 2.16}}, "notes_on_the_results": {"remarks": ["1 of the 6 melts showed Bragg peaks at first, and ended amorphous only when cooled again, faster."]}, "run_times": ["r²SCAN+rVV10 relaxation, perturbation theory with a field and Allen–Feldman sums in our DFT code (98 atoms): 553 s on 16 vCPUs (AMD EPYC)."]}